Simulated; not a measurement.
{"material": "PtZn on β-Ga₂O₃(001)", "family": "contacts to zinc oxide and gallium oxide", "design": {"semiconductor": "beta-Ga2O3", "face": "(001)", "contact": "PtZn"}, "name": "PtZn on β-Ga₂O₃(001)", "semiconductor": "beta-Ga2O3", "semiconductor_face": "(001)", "contact": "PtZn", "contact_structure": "relaxed from COD 1522602", "contact_space_group": "P4/mmm", "spin": "none, so any magnetic order is left out", "terminating_element": null, "segregated_element": null, "method": "Periodic cells of alternating semiconductor and contact, each with two interfaces and its own orientation of the contact, which takes the strain. The learned potential PET-MAD chose each cell's endings and arrangement. The DFT code then relaxed all but the semiconductor's middle in r²SCAN (PAW, 480 eV). A barrier joins r²SCAN's Fermi level to the bulk's HSE06 band edges through the electrostatic potential in that middle. It and the interface energy are means of the cell's two interfaces. The interface energy is against the bulk semiconductor and the strained contact, whose strain energy is the learned potential's, at the chemical potentials given, which are in the middle of any range that is left free, and against the pure element for any added atoms. That with no reservoir has each cell at the potentials that favour it least, of those that the two crystals allow. A relaxation has settled once its forces are under 0.12 eV/Å and the next step promises under 0.03 eV, or once they are under 0.35 eV/Å and two steps have gained under 0.03 eV.", "check_against_measurements": {"summary": "This method failed its comparison with measurements on such contacts. Against published electron barriers of 28 contacts on ZnO and β-Ga₂O₃, it was 0.57 eV off (root mean square), and 0.28 eV too low on average. The difference between two contacts was 0.75 eV off, which is worse than the 0.25 eV of predicting none, as it makes barriers vary with the metal far more than measured ones do. Compounds and interface energies are unchecked. That comparison came before the search was made to favour stoichiometric faces, and a rerun of most of its cases was still worse than predicting none. The calculated gaps of ZnO and β-Ga₂O₃ are only 2.50 and 4.19 eV, against a measured 3.35 (as quoted in Allen's thesis, University of Canterbury, 2008) and 4.88 (as quoted by Mock et al., Physical Review B 96, 245205, 2017), so hole barriers are probably too low. So these values are this method's, and aren't known to be a real contact's.", "properties": {}}, "notes": ["every interface is clean and at 0 K; the search lets the outer 3 to 4 Å of each crystal mix, which for a reactive metal can take up most or all of the contact, as that may be only 11 Å thick", "the search is short and can miss the lowest arrangement, and the barriers have no image lowering or band bending", "the k-mesh is shifted to leave out the zone's centre, so states at a band's very edge aren't sampled; a negative barrier means that the Fermi level lies in the band, and its size is rough", "in choosing the cells, any more or less O than a stoichiometric face has was priced at whichever end of the semiconductor's range of chemical potentials favours it least"], "caution": "Some of these results are doubtful; see the notes after them.", "electron_barrier_eV": 1.31, "hole_barrier_eV": 2.88, "hse06_band_gap_eV": 4.19, "interface_energy_J_per_m2": 1.54, "interface_energy_with_no_reservoir_J_per_m2": 1.99, "values_are": "means over the cells", "cells_without_a_result": 0, "barrier_standard_error_eV": 0.16, "barrier_standard_error_is": "from the 0.27 eV by which such a contact's cells usually scatter", "chemical_potentials_against_the_elements_eV": {"Ga": -2.61, "O": -1.74, "Pt": -0.63, "Zn": -0.63}, "cells": [{"contact_face": "(001)", "contact_strains_percent": [3.4, -1.8], "area_angstrom2": 74.5, "formula": "Ga64O96Pt36Zn45", "electron_barrier_eV": 1.48, "hole_barrier_eV": 2.71, "interface_energy_J_per_m2": 1.57, "k_mesh": [4, 2, 1], "largest_force_eV_per_angstrom": 0.096, "relaxation_settled": true, "thickest_mixed_layer_angstrom": 0.0, "contact_atoms": 81, "contact_atoms_over_3.6_angstrom_from_the_semiconductors": 59, "structure_from_the_learned_potential": {"lattice_angstrom": [[-1.519, 6.128, 0.0], [-12.153, 0.0, 0.0], [4.63, 1.506, 38.466]], "species": ["Pt", "Pt", "Pt", "Pt", "Pt", "Pt", "Pt", "Pt", "Pt", "Zn", "Zn", "Zn", "Zn", "Zn", "Zn", "Zn", "Zn", "Zn", "O", "O", "O", "O", "Ga", "Ga", "Ga", "Ga", "O", "O", "O", "O", "Ga", "Ga", "Ga", "Ga", "O", "O", "O", "O", "O", "O", "O", "O", "Ga", "Ga", "Ga", "Ga", "O", "O", "O", "O", "Ga", "Ga", "Ga", "Ga", "O", "O", "O", "O", "O", "O", "O", "O", "Ga", "Ga", "Ga", "Ga", "O", "O", "O", "O", "Ga", "Ga", "Ga", "Ga", "O", "O", "O", "O", "O", "O", "O", "O", "Ga", "Ga", "Ga", "Ga", "O", "O", "O", "O", "Ga", "Ga", "Ga", "Ga", "O", "O", "O", "O", "O", "O", "O", "O", "Ga", "Ga", "Ga", "Ga", "O", "O", "O", "O", "Ga", "Ga", "Ga", "Ga", "O", "O", "O", "O", "O", "O", "O", "O", "Ga", "Ga", "Ga", "Ga", "O", "O", "O", "O", "Ga", "Ga", "Ga", "Ga", "O", "O", "O", "O", "O", "O", "O", "O", "Ga", "Ga", "Ga", "Ga", "O", "O", "O", "O", "Ga", "Ga", "Ga", "Ga", "O", "O", "O", "O", "O", "O", "O", "O", "Ga", "Ga", "Ga", "Ga", "O", "O", "O", "O", "Ga", "Ga", "Ga", "Ga", "O", "O", "O", "O", "Zn", "Zn", "Zn", "Zn", "Zn", "Zn", "Zn", "Zn", "Zn", "Pt", "Pt", "Pt", "Pt", "Pt", "Pt", "Pt", "Pt", "Pt", "Zn", "Zn", "Zn", "Zn", "Zn", "Zn", "Zn", "Zn", "Zn", "Pt", "Pt", "Pt", "Pt", "Pt", "Pt", "Pt", "Pt", "Pt", "Zn", "Zn", "Zn", "Zn", "Zn", "Zn", "Zn", "Zn", "Zn", "Pt", "Pt", "Pt", "Pt", "Pt", "Pt", "Pt", "Pt", "Pt", "Zn", "Zn", "Zn", "Zn", "Zn", "Zn", "Zn", "Zn", "Zn"], "cartesian_positions_angstrom": [[-2.24, 4.401, -14.188], [-5.12, 5.057, -14.167], [-2.912, 1.639, -14.145], [-7.984, 5.682, -14.1], [-5.795, 2.279, -14.112], [-12.145, 0.938, -14.091], [-9.297, 0.215, -14.066], [-11.417, 3.648, -14.003], [-8.665, 2.949, -13.996], [-1.181, 2.705, -12.541], [-4.02, 3.407, -12.521], [-1.8, -0.054, -12.482], [-4.637, 0.658, -12.458], [-6.819, 4.045, -12.419], [-7.511, 1.267, -12.391], [-12.622, 5.229, -12.316], [-10.425, 1.795, -12.302], [-9.655, 4.708, -12.191], [-10.664, 0.303, -10.836], [-7.64, 0.127, -10.805], [-4.571, 0.106, -10.669], [-1.537, 0.13, -10.644], [-10.606, 3.417, -10.178], [-7.554, 3.394, -10.167], [-1.524, 3.372, -10.16], [-4.557, 3.352, -10.136], [-9.087, 2.345, -9.905], [-6.08, 2.311, -9.812], [-12.12, 2.384, -9.831], [-3.028, 2.351, -9.752], [-9.119, 0.47, -9.511], [-12.174, 0.482, -9.511], [-6.071, 0.428, -9.495], [-3.051, 0.441, -9.488], [-1.495, 4.715, -8.855], [-10.65, 4.729, -8.85], [-7.625, 4.695, -8.82], [-4.571, 4.68, -8.807], [-7.604, 0.617, -8.129], [-10.631, 0.628, -8.143], [-4.56, 0.605, -8.081], [-1.509, 0.613, -8.087], [-12.159, 4.854, -7.42], [-3.041, 4.858, -7.406], [-9.115, 4.855, -7.405], [-6.072, 4.854, -7.394], [-9.121, 2.938, -7.13], [-12.156, 2.946, -7.104], [-6.079, 2.945, -7.089], [-3.037, 2.956, -7.069], [-7.598, 1.952, -6.806], [-10.64, 1.95, -6.806], [-4.556, 1.953, -6.791], [-1.522, 1.953, -6.791], [-1.512, 5.221, -6.266], [-10.636, 5.217, -6.268], [-7.602, 5.218, -6.259], [-4.555, 5.226, -6.253], [-10.633, 1.482, -5.035], [-7.6, 1.482, -5.035], [-4.559, 1.478, -5.023], [-1.517, 1.479, -5.023], [-1.519, 4.751, -4.484], [-10.634, 4.751, -4.484], [-7.596, 4.751, -4.484], [-4.557, 4.751, -4.484], [-12.153, 3.757, -4.196], [-9.115, 3.757, -4.196], [-6.076, 3.757, -4.196], [-3.038, 3.757, -4.196], [-12.153, 1.848, -3.866], [-9.115, 1.848, -3.866], [-6.076, 1.848, -3.866], [-3.038, 1.848, -3.866], [-1.519, 6.085, -3.178], [-10.634, 6.085, -3.178], [-7.596, 6.085, -3.178], [-4.557, 6.085, -3.178], [-10.634, 2.013, -2.462], [-7.596, 2.013, -2.462], [-4.557, 2.013, -2.462], [-1.519, 2.013, -2.462], [-10.634, 0.123, -1.775], [-7.596, 0.123, -1.775], [-4.557, 0.123, -1.775], [-1.519, 0.123, -1.775], [-12.153, 4.341, -1.445], [-9.115, 4.341, -1.445], [-6.076, 4.341, -1.445], [-3.038, 4.341, -1.445], [-10.634, 3.348, -1.156], [-7.596, 3.348, -1.156], [-4.557, 3.348, -1.156], [-1.519, 3.348, -1.156], [-12.153, 0.476, -0.616], [-9.115, 0.476, -0.616], [-6.076, 0.476, -0.616], [-3.038, 0.476, -0.616], [-10.634, 2.88, 0.616], [-7.596, 2.88, 0.616], [-4.557, 2.88, 0.616], [-1.519, 2.88, 0.616], [-12.153, 0.008, 1.156], [-9.115, 0.008, 1.156], [-6.076, 0.008, 1.156], [-3.038, 0.008, 1.156], [-12.153, 5.143, 1.445], [-9.115, 5.143, 1.445], [-6.076, 5.143, 1.445], [-3.038, 5.143, 1.445], [-12.153, 3.233, 1.775], [-9.115, 3.233, 1.775], [-6.076, 3.233, 1.775], [-3.038, 3.233, 1.775], [-12.153, 1.343, 2.462], [-9.115, 1.343, 2.462], [-6.076, 1.343, 2.462], [-3.038, 1.343, 2.462], [-10.634, 3.399, 3.178], [-7.596, 3.399, 3.178], [-4.557, 3.399, 3.178], [-1.519, 3.399, 3.178], [-10.634, 1.509, 3.866], [-7.596, 1.509, 3.866], [-4.557, 1.509, 3.866], [-1.519, 1.509, 3.866], [-12.153, 5.727, 4.196], [-9.115, 5.727, 4.196], [-6.076, 5.727, 4.196], [-3.038, 5.727, 4.196], [-10.634, 4.734, 4.484], [-7.596, 4.734, 4.484], [-4.557, 4.734, 4.484], [-1.519, 4.734, 4.484], [-12.148, 1.877, 5.035], [-9.115, 1.876, 5.036], [-6.079, 1.879, 5.024], [-3.036, 1.881, 5.023], [-10.631, 4.271, 6.27], [-7.603, 4.265, 6.266], [-4.56, 4.259, 6.253], [-1.513, 4.268, 6.258], [-6.072, 1.404, 6.79], [-3.038, 1.404, 6.791], [-12.149, 1.407, 6.806], [-9.108, 1.408, 6.807], [-4.557, 0.4, 7.066], [-1.515, 0.412, 7.087], [-7.592, 0.413, 7.108], [-10.626, 0.42, 7.132], [-3.043, 4.631, 7.393], [-12.155, 4.631, 7.404], [-6.074, 4.626, 7.406], [-9.109, 4.631, 7.42], [-3.036, 2.753, 8.079], [-6.089, 2.744, 8.087], [-12.144, 2.742, 8.129], [-9.118, 2.73, 8.144], [-1.493, 4.792, 8.819], [-4.546, 4.804, 8.807], [-10.622, 4.76, 8.849], [-7.621, 4.77, 8.855], [-1.525, 2.93, 9.495], [-4.546, 2.916, 9.489], [-7.576, 2.877, 9.512], [-10.632, 2.892, 9.512], [-4.568, 1.004, 9.745], [-1.515, 1.047, 9.807], [-7.63, 0.975, 9.842], [-10.661, 1.017, 9.914], [-4.556, 6.136, 10.131], [-1.561, 6.094, 10.164], [-7.588, 6.115, 10.154], [-10.663, 6.072, 10.176], [-6.058, 3.219, 10.648], [-3.026, 3.246, 10.663], [-12.11, 3.237, 10.802], [-9.082, 3.068, 10.835], [-11.611, 4.796, 12.193], [-8.633, 4.287, 12.303], [-9.316, 1.588, 12.3], [-12.226, 2.114, 12.398], [-2.281, 5.476, 12.428], [-2.94, 2.739, 12.464], [-5.777, 3.463, 12.479], [-3.553, -0.012, 12.521], [-6.395, 0.694, 12.531], [-9.836, 5.868, 13.985], [-11.068, 0.438, 14.0], [-10.435, 3.172, 14.065], [-7.588, 2.452, 14.085], [-1.116, 3.834, 14.106], [-4.671, 1.752, 14.142], [-1.789, 1.111, 14.121], [-3.982, 4.461, 14.17], [-6.864, 5.119, 14.181], [-2.185, 5.537, 15.818], [-3.571, 0.062, 15.842], [-6.519, 0.729, 15.795], [-9.347, 1.426, 15.801], [-12.147, 2.111, 15.814], [-2.872, 2.785, 15.855], [-5.797, 3.439, 15.855], [-8.713, 4.17, 15.806], [-11.518, 4.862, 15.814], [-1.787, 1.084, 17.518], [-4.692, 1.756, 17.503], [-7.579, 2.444, 17.512], [-10.422, 3.134, 17.538], [-1.115, 3.815, 17.526], [-3.997, 4.488, 17.507], [-6.904, 5.171, 17.504], [-9.763, 5.858, 17.55], [-11.083, 0.413, 17.553], [-2.235, 5.513, 19.232], [-3.588, 0.063, 19.204], [-6.457, 0.749, 19.228], [-9.32, 1.435, 19.266], [-12.193, 2.117, 19.252], [-2.911, 2.781, 19.212], [-5.784, 3.464, 19.203], [-8.646, 4.149, 19.243], [-11.516, 4.836, 19.263], [-1.834, 1.081, 20.936], [-4.678, 1.763, 20.926], [-7.524, 2.452, 20.954], [-10.416, 3.14, 20.961], [-1.165, 3.812, 20.942], [-4.017, 4.483, 20.91], [-6.856, 5.166, 20.918], [-9.72, 5.854, 20.963], [-11.11, 0.408, 20.956], [-2.284, 5.488, 22.653], [-3.579, 0.038, 22.654], [-6.391, 0.73, 22.659], [-9.312, 1.46, 22.611], [-12.236, 2.114, 22.616], [-2.952, 2.788, 22.655], [-5.75, 3.47, 22.664], [-8.588, 4.168, 22.67], [-11.539, 4.836, 22.626]]}, "structure_relaxed_in_r2scan": {"lattice_angstrom": [[-1.519, 6.128, 0.0], [-12.153, 0.0, 0.0], [4.604, 1.526, 38.53]], "species": ["Pt", "Pt", "Pt", "Pt", "Pt", "Pt", "Pt", "Pt", "Pt", "Zn", "Zn", "Zn", "Zn", "Zn", "Zn", "Zn", "Zn", "Zn", "O", "O", "O", "O", "Ga", "Ga", "Ga", "Ga", "O", "O", "O", "O", "Ga", "Ga", "Ga", "Ga", "O", "O", "O", "O", "O", "O", "O", "O", "Ga", "Ga", "Ga", "Ga", "O", "O", "O", "O", "Ga", "Ga", "Ga", "Ga", "O", "O", "O", "O", "O", "O", "O", "O", "Ga", "Ga", "Ga", "Ga", "O", "O", "O", "O", "Ga", "Ga", "Ga", "Ga", "O", "O", "O", "O", "O", "O", "O", "O", "Ga", "Ga", "Ga", "Ga", "O", "O", "O", "O", "Ga", "Ga", "Ga", "Ga", "O", "O", "O", "O", "O", "O", "O", "O", "Ga", "Ga", "Ga", "Ga", "O", "O", "O", "O", "Ga", "Ga", "Ga", "Ga", "O", "O", "O", "O", "O", "O", "O", "O", "Ga", "Ga", "Ga", "Ga", "O", "O", "O", "O", "Ga", "Ga", "Ga", "Ga", "O", "O", "O", "O", "O", "O", "O", "O", "Ga", "Ga", "Ga", "Ga", "O", "O", "O", "O", "Ga", "Ga", "Ga", "Ga", "O", "O", "O", "O", "O", "O", "O", "O", "Ga", "Ga", "Ga", "Ga", "O", "O", "O", "O", "Ga", "Ga", "Ga", "Ga", "O", "O", "O", "O", "Zn", "Zn", "Zn", "Zn", "Zn", "Zn", "Zn", "Zn", "Zn", "Pt", "Pt", "Pt", "Pt", "Pt", "Pt", "Pt", "Pt", "Pt", "Zn", "Zn", "Zn", "Zn", "Zn", "Zn", "Zn", "Zn", "Zn", "Pt", "Pt", "Pt", "Pt", "Pt", "Pt", "Pt", "Pt", "Pt", "Zn", "Zn", "Zn", "Zn", "Zn", "Zn", "Zn", "Zn", "Zn", "Pt", "Pt", "Pt", "Pt", "Pt", "Pt", "Pt", "Pt", "Pt", "Zn", "Zn", "Zn", "Zn", "Zn", "Zn", "Zn", "Zn", "Zn"], "cartesian_positions_angstrom": [[-2.231, 4.392, -14.182], [-5.115, 5.043, -14.178], [-2.909, 1.631, -14.138], [-7.971, 5.659, -14.114], [-5.793, 2.264, -14.131], [-12.14, 0.925, -14.082], [-9.284, 0.193, -14.067], [-11.418, 3.634, -14.044], [-8.65, 2.922, -14.051], [-1.182, 2.724, -12.552], [-4.054, 3.396, -12.524], [-1.787, -0.066, -12.486], [-4.645, 0.616, -12.478], [-6.862, 4.003, -12.436], [-7.509, 1.241, -12.419], [-12.579, 5.212, -12.315], [-10.419, 1.798, -12.342], [-9.65, 4.67, -12.201], [-10.661, 0.306, -10.825], [-7.628, 0.166, -10.784], [-4.568, 0.159, -10.659], [-1.536, 0.142, -10.645], [-10.605, 3.425, -10.179], [-7.562, 3.406, -10.177], [-1.519, 3.366, -10.166], [-4.554, 3.35, -10.151], [-9.089, 2.358, -9.866], [-6.083, 2.338, -9.766], [-12.11, 2.387, -9.812], [-3.018, 2.36, -9.724], [-9.118, 0.478, -9.514], [-12.17, 0.487, -9.512], [-6.077, 0.447, -9.498], [-3.048, 0.45, -9.488], [-1.492, 4.717, -8.85], [-10.646, 4.735, -8.834], [-7.621, 4.707, -8.808], [-4.568, 4.686, -8.801], [-7.605, 0.626, -8.114], [-10.63, 0.634, -8.131], [-4.557, 0.615, -8.073], [-1.503, 0.62, -8.081], [-12.158, 4.867, -7.426], [-3.041, 4.866, -7.415], [-9.114, 4.871, -7.41], [-6.073, 4.866, -7.403], [-9.121, 2.954, -7.107], [-12.154, 2.958, -7.088], [-6.079, 2.96, -7.063], [-3.036, 2.966, -7.051], [-7.598, 1.966, -6.807], [-10.638, 1.962, -6.809], [-4.556, 1.966, -6.794], [-1.52, 1.964, -6.793], [-1.513, 5.218, -6.261], [-10.638, 5.218, -6.26], [-7.602, 5.221, -6.251], [-4.554, 5.226, -6.247], [-10.634, 1.498, -5.031], [-7.6, 1.497, -5.029], [-4.558, 1.494, -5.019], [-1.516, 1.494, -5.019], [-1.519, 4.751, -4.484], [-10.634, 4.751, -4.484], [-7.596, 4.751, -4.484], [-4.557, 4.751, -4.484], [-12.153, 3.757, -4.196], [-9.115, 3.757, -4.196], [-6.076, 3.757, -4.196], [-3.038, 3.757, -4.196], [-12.153, 1.848, -3.866], [-9.115, 1.848, -3.866], [-6.076, 1.848, -3.866], [-3.038, 1.848, -3.866], [-1.519, 6.085, -3.178], [-10.634, 6.085, -3.178], [-7.596, 6.085, -3.178], [-4.557, 6.085, -3.178], [-10.634, 2.013, -2.462], [-7.596, 2.013, -2.462], [-4.557, 2.013, -2.462], [-1.519, 2.013, -2.462], [-10.634, 0.123, -1.775], [-7.596, 0.123, -1.775], [-4.557, 0.123, -1.775], [-1.519, 0.123, -1.775], [-12.153, 4.341, -1.445], [-9.115, 4.341, -1.445], [-6.076, 4.341, -1.445], [-3.038, 4.341, -1.445], [-10.634, 3.348, -1.156], [-7.596, 3.348, -1.156], [-4.557, 3.348, -1.156], [-1.519, 3.348, -1.156], [-12.153, 0.476, -0.616], [-9.115, 0.476, -0.616], [-6.076, 0.476, -0.616], [-3.038, 0.476, -0.616], [-10.634, 2.88, 0.616], [-7.596, 2.88, 0.616], [-4.557, 2.88, 0.616], [-1.519, 2.88, 0.616], [-12.153, 0.008, 1.156], [-9.115, 0.008, 1.156], [-6.076, 0.008, 1.156], [-3.038, 0.008, 1.156], [-12.153, 5.143, 1.445], [-9.115, 5.143, 1.445], [-6.076, 5.143, 1.445], [-3.038, 5.143, 1.445], [-12.153, 3.233, 1.775], [-9.115, 3.233, 1.775], [-6.076, 3.233, 1.775], [-3.038, 3.233, 1.775], [-12.153, 1.343, 2.462], [-9.115, 1.343, 2.462], [-6.076, 1.343, 2.462], [-3.038, 1.343, 2.462], [-10.634, 3.399, 3.178], [-7.596, 3.399, 3.178], [-4.557, 3.399, 3.178], [-1.519, 3.399, 3.178], [-10.634, 1.509, 3.866], [-7.596, 1.509, 3.866], [-4.557, 1.509, 3.866], [-1.519, 1.509, 3.866], [-12.153, 5.727, 4.196], [-9.115, 5.727, 4.196], [-6.076, 5.727, 4.196], [-3.038, 5.727, 4.196], [-10.634, 4.734, 4.484], [-7.596, 4.734, 4.484], [-4.557, 4.734, 4.484], [-1.519, 4.734, 4.484], [-12.149, 1.859, 5.028], [-9.114, 1.859, 5.03], [-6.079, 1.862, 5.018], [-3.037, 1.862, 5.018], [-10.628, 4.267, 6.26], [-7.6, 4.267, 6.26], [-4.559, 4.259, 6.247], [-1.511, 4.264, 6.25], [-6.073, 1.393, 6.792], [-3.038, 1.391, 6.793], [-12.149, 1.392, 6.806], [-9.109, 1.395, 6.808], [-4.558, 0.39, 7.05], [-1.515, 0.396, 7.06], [-7.593, 0.399, 7.086], [-10.626, 0.402, 7.104], [-3.039, 4.619, 7.402], [-12.151, 4.615, 7.408], [-6.07, 4.619, 7.415], [-9.108, 4.619, 7.424], [-3.036, 2.742, 8.07], [-6.089, 2.737, 8.079], [-12.14, 2.732, 8.111], [-9.115, 2.724, 8.13], [-1.489, 4.78, 8.806], [-4.543, 4.8, 8.8], [-10.617, 4.752, 8.83], [-7.618, 4.768, 8.847], [-1.513, 2.912, 9.494], [-4.542, 2.906, 9.486], [-7.573, 2.87, 9.509], [-10.626, 2.88, 9.51], [-4.574, 0.997, 9.723], [-1.506, 1.021, 9.76], [-7.633, 0.972, 9.81], [-10.652, 1.002, 9.862], [-4.554, 6.137, 10.147], [-1.546, 6.083, 10.172], [-7.592, 6.119, 10.162], [-10.657, 6.061, 10.176], [-6.053, 3.216, 10.643], [-3.021, 3.2, 10.655], [-12.114, 3.193, 10.778], [-9.08, 3.055, 10.822], [-11.602, 4.827, 12.199], [-8.675, 4.294, 12.302], [-9.313, 1.576, 12.338], [-12.223, 2.128, 12.416], [-2.234, 5.498, 12.436], [-2.933, 2.757, 12.475], [-5.792, 3.443, 12.48], [-3.524, -0.023, 12.521], [-6.399, 0.651, 12.548], [-9.832, 5.869, 14.04], [-11.079, 0.453, 14.047], [-10.446, 3.182, 14.061], [-7.591, 2.45, 14.075], [-1.125, 3.841, 14.11], [-4.671, 1.742, 14.132], [-1.784, 1.109, 14.127], [-3.982, 4.458, 14.174], [-6.867, 5.111, 14.176], [-2.205, 5.533, 15.827], [-3.585, 0.056, 15.839], [-6.514, 0.724, 15.801], [-9.342, 1.432, 15.813], [-12.159, 2.118, 15.831], [-2.881, 2.786, 15.862], [-5.798, 3.442, 15.856], [-8.71, 4.173, 15.811], [-11.537, 4.86, 15.821], [-1.805, 1.086, 17.526], [-4.698, 1.762, 17.511], [-7.577, 2.449, 17.517], [-10.426, 3.135, 17.538], [-1.13, 3.814, 17.537], [-4.012, 4.488, 17.528], [-6.91, 5.172, 17.528], [-9.772, 5.858, 17.562], [-11.097, 0.415, 17.554], [-2.245, 5.514, 19.261], [-3.596, 0.068, 19.237], [-6.469, 0.754, 19.251], [-9.335, 1.436, 19.283], [-12.205, 2.117, 19.274], [-2.92, 2.782, 19.249], [-5.79, 3.464, 19.24], [-8.656, 4.145, 19.273], [-11.528, 4.832, 19.285], [-1.842, 1.085, 20.985], [-4.699, 1.765, 20.986], [-7.547, 2.45, 21.007], [-10.427, 3.138, 21.012], [-1.167, 3.813, 20.996], [-4.027, 4.485, 20.968], [-6.871, 5.17, 20.961], [-9.734, 5.856, 20.996], [-11.114, 0.411, 20.994], [-2.286, 5.494, 22.697], [-3.588, 0.039, 22.703], [-6.416, 0.727, 22.713], [-9.329, 1.458, 22.667], [-12.245, 2.113, 22.661], [-2.966, 2.781, 22.693], [-5.783, 3.469, 22.711], [-8.612, 4.176, 22.722], [-11.542, 4.844, 22.684]]}}, {"contact_face": "(001)", "contact_strains_percent": [5.1, -3.4], "area_angstrom2": 74.5, "formula": "Ga64O96Pt37Zn44", "electron_barrier_eV": 1.28, "hole_barrier_eV": 2.91, "interface_energy_J_per_m2": 1.59, "rough_electron_barriers_at_the_semiconductors_upper_and_lower_faces_from_the_field_in_its_middle_eV": [1.18, 1.38], "k_mesh": [4, 2, 1], "largest_force_eV_per_angstrom": 0.113, "relaxation_settled": true, "thickest_mixed_layer_angstrom": 0.0, "contact_atoms": 81, "contact_atoms_over_3.6_angstrom_from_the_semiconductors": 54, "structure_from_the_learned_potential": {"lattice_angstrom": [[-1.519, 6.128, 0.0], [-12.153, 0.0, 0.0], [-3.981, 0.426, 38.382]], "species": ["Pt", "Pt", "Pt", "Pt", "Pt", "Pt", "Pt", "Pt", "Pt", "Zn", "Zn", "Zn", "Zn", "Zn", "Zn", "Zn", "Zn", "Pt", "O", "O", "O", "O", "Ga", "Ga", "Ga", "Ga", "O", "O", "O", "Ga", "Ga", "Ga", "Ga", "O", "O", "O", "O", "O", "O", "O", "O", "O", "Ga", "Ga", "Ga", "Ga", "O", "O", "O", "O", "Ga", "Ga", "Ga", "Ga", "O", "O", "O", "O", "O", "O", "O", "O", "Ga", "Ga", "Ga", "Ga", "O", "O", "O", "O", "Ga", "Ga", "Ga", "Ga", "O", "O", "O", "O", "O", "O", "O", "O", "Ga", "Ga", "Ga", "Ga", "O", "O", "O", "O", "Ga", "Ga", "Ga", "Ga", "O", "O", "O", "O", "O", "O", "O", "O", "Ga", "Ga", "Ga", "Ga", "O", "O", "O", "O", "Ga", "Ga", "Ga", "Ga", "O", "O", "O", "O", "O", "O", "O", "O", "Ga", "Ga", "Ga", "Ga", "O", "O", "O", "O", "Ga", "Ga", "Ga", "Ga", "O", "O", "O", "O", "O", "O", "O", "O", "Ga", "Ga", "Ga", "Ga", "O", "O", "O", "O", "Ga", "Ga", "Ga", "Ga", "O", "O", "O", "O", "O", "O", "O", "O", "Ga", "Ga", "Ga", "Ga", "O", "O", "O", "O", "Ga", "Ga", "Ga", "Ga", "O", "O", "O", "O", "Zn", "Zn", "Zn", "Zn", "Zn", "Zn", "Zn", "Zn", "Zn", "Pt", "Pt", "Pt", "Pt", "Pt", "Pt", "Pt", "Pt", "Pt", "Zn", "Zn", "Zn", "Zn", "Zn", "Zn", "Zn", "Zn", "Zn", "Pt", "Pt", "Pt", "Pt", "Pt", "Pt", "Pt", "Pt", "Pt", "Zn", "Zn", "Zn", "Zn", "Zn", "Zn", "Zn", "Zn", "Zn", "Pt", "Pt", "Pt", "Pt", "Pt", "Pt", "Pt", "Pt", "Pt", "Zn", "Zn", "Zn", "Zn", "Zn", "Zn", "Zn", "Zn", "Zn"], "cartesian_positions_angstrom": [[-12.059, 5.622, -14.148], [-6.197, 3.513, -14.142], [-12.452, 1.457, -14.136], [-3.951, 5.656, -14.106], [-10.211, 3.547, -14.106], [-8.011, 5.649, -14.085], [-2.106, 3.528, -14.059], [-8.406, 1.46, -14.03], [-4.347, 1.477, -13.987], [-4.165, 3.618, -12.576], [-8.18, 3.604, -12.539], [-5.978, 5.509, -12.4], [-10.544, 1.517, -12.356], [-10.156, 5.486, -12.289], [-1.898, 5.464, -12.29], [-2.153, 1.533, -12.258], [-6.51, 1.439, -12.178], [-12.167, 3.629, -12.16], [-1.442, 0.231, -10.824], [-7.635, 0.217, -10.799], [-10.643, 0.368, -10.756], [-4.572, 0.095, -10.652], [-4.529, 3.391, -10.244], [-7.67, 3.43, -10.203], [-1.384, 3.364, -10.134], [-10.774, 3.355, -10.114], [-6.103, 2.31, -10.125], [-2.954, 2.318, -10.069], [-9.188, 2.429, -9.79], [-3.033, 0.419, -9.515], [-9.135, 0.523, -9.496], [-6.08, 0.43, -9.48], [-12.138, 0.472, -9.475], [-12.174, 2.343, -9.395], [-1.529, 4.727, -8.855], [-10.644, 4.745, -8.847], [-4.546, 4.654, -8.856], [-7.608, 4.687, -8.815], [-7.58, 0.642, -8.144], [-4.554, 0.626, -8.124], [-1.575, 0.588, -8.112], [-10.616, 0.604, -8.06], [-9.123, 4.846, -7.42], [-3.042, 4.839, -7.419], [-6.08, 4.842, -7.419], [-12.146, 4.87, -7.379], [-6.075, 2.92, -7.191], [-3.027, 2.923, -7.183], [-9.121, 2.946, -7.086], [-12.157, 2.992, -6.931], [-1.511, 1.943, -6.804], [-4.551, 1.957, -6.805], [-7.597, 1.958, -6.8], [-10.644, 1.96, -6.776], [-1.54, 5.228, -6.262], [-10.61, 5.242, -6.256], [-7.594, 5.212, -6.27], [-4.568, 5.177, -6.273], [-10.63, 1.462, -5.015], [-7.588, 1.488, -5.036], [-4.558, 1.495, -5.04], [-1.531, 1.469, -5.032], [-1.519, 4.751, -4.484], [-10.634, 4.751, -4.484], [-7.596, 4.751, -4.484], [-4.557, 4.751, -4.484], [-12.153, 3.757, -4.196], [-9.115, 3.757, -4.196], [-6.076, 3.757, -4.196], [-3.038, 3.757, -4.196], [-12.153, 1.848, -3.866], [-9.115, 1.848, -3.866], [-6.076, 1.848, -3.866], [-3.038, 1.848, -3.866], [-1.519, 6.085, -3.178], [-10.634, 6.085, -3.178], [-7.596, 6.085, -3.178], [-4.557, 6.085, -3.178], [-10.634, 2.013, -2.462], [-7.596, 2.013, -2.462], [-4.557, 2.013, -2.462], [-1.519, 2.013, -2.462], [-10.634, 0.123, -1.775], [-7.596, 0.123, -1.775], [-4.557, 0.123, -1.775], [-1.519, 0.123, -1.775], [-12.153, 4.341, -1.445], [-9.115, 4.341, -1.445], [-6.076, 4.341, -1.445], [-3.038, 4.341, -1.445], [-10.634, 3.348, -1.156], [-7.596, 3.348, -1.156], [-4.557, 3.348, -1.156], [-1.519, 3.348, -1.156], [-12.153, 0.476, -0.616], [-9.115, 0.476, -0.616], [-6.076, 0.476, -0.616], [-3.038, 0.476, -0.616], [-10.634, 2.88, 0.616], [-7.596, 2.88, 0.616], [-4.557, 2.88, 0.616], [-1.519, 2.88, 0.616], [-12.153, 0.008, 1.156], [-9.115, 0.008, 1.156], [-6.076, 0.008, 1.156], [-3.038, 0.008, 1.156], [-12.153, 5.143, 1.445], [-9.115, 5.143, 1.445], [-6.076, 5.143, 1.445], [-3.038, 5.143, 1.445], [-12.153, 3.233, 1.775], [-9.115, 3.233, 1.775], [-6.076, 3.233, 1.775], [-3.038, 3.233, 1.775], [-12.153, 1.343, 2.462], [-9.115, 1.343, 2.462], [-6.076, 1.343, 2.462], [-3.038, 1.343, 2.462], [-10.634, 3.399, 3.178], [-7.596, 3.399, 3.178], [-4.557, 3.399, 3.178], [-1.519, 3.399, 3.178], [-10.634, 1.509, 3.866], [-7.596, 1.509, 3.866], [-4.557, 1.509, 3.866], [-1.519, 1.509, 3.866], [-12.153, 5.727, 4.196], [-9.115, 5.727, 4.196], [-6.076, 5.727, 4.196], [-3.038, 5.727, 4.196], [-10.634, 4.734, 4.484], [-7.596, 4.734, 4.484], [-4.557, 4.734, 4.484], [-1.519, 4.734, 4.484], [-12.154, 1.866, 5.036], [-9.12, 1.874, 5.034], [-6.077, 1.886, 5.021], [-3.031, 1.879, 5.036], [-10.64, 4.27, 6.265], [-7.609, 4.257, 6.263], [-4.543, 4.268, 6.265], [-1.516, 4.295, 6.27], [-12.159, 1.404, 6.799], [-9.114, 1.405, 6.797], [-6.07, 1.394, 6.782], [-3.042, 1.408, 6.805], [-4.554, 0.386, 7.034], [-7.594, 0.412, 7.082], [-1.525, 0.434, 7.176], [-10.636, 0.438, 7.172], [-6.079, 4.618, 7.396], [-9.113, 4.64, 7.412], [-12.154, 4.647, 7.409], [-3.039, 4.644, 7.418], [-6.078, 2.744, 8.072], [-3.006, 2.751, 8.121], [-12.165, 2.738, 8.114], [-9.133, 2.728, 8.132], [-10.632, 4.807, 8.807], [-1.538, 4.829, 8.836], [-7.596, 4.747, 8.853], [-4.547, 4.755, 8.847], [-4.574, 2.871, 9.482], [-10.642, 2.94, 9.474], [-1.522, 2.941, 9.496], [-7.585, 2.851, 9.492], [-4.548, 0.99, 9.633], [-7.542, 0.955, 9.783], [-1.589, 1.049, 10.072], [-10.621, 1.062, 10.07], [-7.533, 6.094, 10.162], [-4.63, 6.064, 10.182], [-10.587, 6.082, 10.182], [-1.536, 6.096, 10.22], [-12.146, 3.276, 10.65], [-9.1, 3.14, 10.786], [-6.085, 3.079, 10.732], [-3.084, 3.15, 10.804], [-10.227, 1.942, 12.199], [-4.048, 4.068, 12.275], [-2.231, 1.951, 12.25], [-5.962, 5.893, 12.325], [-6.224, 2.018, 12.343], [-8.2, 4.029, 12.299], [-12.199, 4.065, 12.379], [-1.84, 5.942, 12.561], [-10.063, 5.954, 12.517], [-3.942, 6.034, 13.986], [-12.329, 1.954, 13.982], [-7.932, 6.058, 13.921], [-8.28, 1.968, 14.03], [-4.233, 1.966, 14.022], [-10.196, 3.912, 14.096], [-6.114, 3.97, 14.094], [-2.081, 3.917, 14.109], [-12.001, 6.04, 14.171], [-4.096, 3.99, 15.771], [-2.225, 1.892, 15.772], [-1.937, 6.017, 15.766], [-8.126, 4.014, 15.753], [-6.271, 1.908, 15.755], [-5.949, 6.035, 15.76], [-12.201, 3.961, 15.794], [-10.328, 1.929, 15.799], [-9.927, 6.028, 15.759], [-4.255, 1.928, 17.469], [-3.925, 6.01, 17.49], [-2.071, 3.96, 17.468], [-8.286, 1.94, 17.463], [-7.953, 6.022, 17.49], [-6.111, 3.972, 17.463], [-12.362, 1.922, 17.483], [-12.014, 6.014, 17.449], [-10.146, 3.98, 17.458], [-4.089, 3.967, 19.186], [-2.235, 1.932, 19.185], [-1.881, 6.005, 19.172], [-8.135, 3.976, 19.182], [-6.274, 1.939, 19.185], [-5.941, 6.015, 19.191], [-12.178, 3.982, 19.17], [-10.322, 1.938, 19.162], [-9.994, 6.016, 19.168], [-4.256, 1.927, 20.892], [-3.906, 6.018, 20.876], [-2.052, 3.971, 20.881], [-8.309, 1.928, 20.871], [-7.97, 6.018, 20.884], [-6.11, 3.974, 20.888], [-12.345, 1.931, 20.86], [-12.005, 6.024, 20.874], [-10.153, 3.976, 20.892], [-4.079, 3.97, 22.586], [-2.212, 1.942, 22.579], [-1.869, 6.016, 22.576], [-8.116, 3.973, 22.608], [-6.315, 1.955, 22.581], [-5.934, 5.995, 22.581], [-12.195, 3.974, 22.579], [-10.331, 1.935, 22.58], [-9.986, 6.02, 22.594]]}, "structure_relaxed_in_r2scan": {"lattice_angstrom": [[-1.519, 6.128, 0.0], [-12.153, 0.0, 0.0], [-3.983, 0.433, 38.407]], "species": ["Pt", "Pt", "Pt", "Pt", "Pt", "Pt", "Pt", "Pt", "Pt", "Zn", "Zn", "Zn", "Zn", "Zn", "Zn", "Zn", "Zn", "Pt", "O", "O", "O", "O", "Ga", "Ga", "Ga", "Ga", "O", "O", "O", "Ga", "Ga", "Ga", "Ga", "O", "O", "O", "O", "O", "O", "O", "O", "O", "Ga", "Ga", "Ga", "Ga", "O", "O", "O", "O", "Ga", "Ga", "Ga", "Ga", "O", "O", "O", "O", "O", "O", "O", "O", "Ga", "Ga", "Ga", "Ga", "O", "O", "O", "O", "Ga", "Ga", "Ga", "Ga", "O", "O", "O", "O", "O", "O", "O", "O", "Ga", "Ga", "Ga", "Ga", "O", "O", "O", "O", "Ga", "Ga", "Ga", "Ga", "O", "O", "O", "O", "O", "O", "O", "O", "Ga", "Ga", "Ga", "Ga", "O", "O", "O", "O", "Ga", "Ga", "Ga", "Ga", "O", "O", "O", "O", "O", "O", "O", "O", "Ga", "Ga", "Ga", "Ga", "O", "O", "O", "O", "Ga", "Ga", "Ga", "Ga", "O", "O", "O", "O", "O", "O", "O", "O", "Ga", "Ga", "Ga", "Ga", "O", "O", "O", "O", "Ga", "Ga", "Ga", "Ga", "O", "O", "O", "O", "O", "O", "O", "O", "Ga", "Ga", "Ga", "Ga", "O", "O", "O", "O", "Ga", "Ga", "Ga", "Ga", "O", "O", "O", "O", "Zn", "Zn", "Zn", "Zn", "Zn", "Zn", "Zn", "Zn", "Zn", "Pt", "Pt", "Pt", "Pt", "Pt", "Pt", "Pt", "Pt", "Pt", "Zn", "Zn", "Zn", "Zn", "Zn", "Zn", "Zn", "Zn", "Zn", "Pt", "Pt", "Pt", "Pt", "Pt", "Pt", "Pt", "Pt", "Pt", "Zn", "Zn", "Zn", "Zn", "Zn", "Zn", "Zn", "Zn", "Zn", "Pt", "Pt", "Pt", "Pt", "Pt", "Pt", "Pt", "Pt", "Pt", "Zn", "Zn", "Zn", "Zn", "Zn", "Zn", "Zn", "Zn", "Zn"], "cartesian_positions_angstrom": [[-12.05, 5.632, -14.127], [-6.179, 3.544, -14.158], [-12.452, 1.464, -14.122], [-3.945, 5.672, -14.09], [-10.224, 3.547, -14.1], [-8.003, 5.668, -14.081], [-2.097, 3.549, -14.082], [-8.418, 1.465, -14.006], [-4.348, 1.496, -13.971], [-4.16, 3.636, -12.57], [-8.158, 3.618, -12.552], [-5.989, 5.527, -12.401], [-10.547, 1.508, -12.346], [-10.114, 5.463, -12.285], [-1.921, 5.438, -12.279], [-2.11, 1.563, -12.268], [-6.513, 1.475, -12.206], [-12.181, 3.614, -12.182], [-1.436, 0.24, -10.802], [-7.642, 0.233, -10.776], [-10.645, 0.39, -10.726], [-4.561, 0.088, -10.642], [-4.521, 3.385, -10.245], [-7.669, 3.423, -10.218], [-1.389, 3.367, -10.136], [-10.782, 3.364, -10.124], [-6.098, 2.31, -10.094], [-2.958, 2.317, -10.001], [-9.191, 2.442, -9.773], [-3.023, 0.419, -9.516], [-9.138, 0.536, -9.493], [-6.082, 0.425, -9.492], [-12.134, 0.486, -9.471], [-12.177, 2.352, -9.383], [-1.524, 4.733, -8.833], [-10.648, 4.75, -8.831], [-4.545, 4.655, -8.84], [-7.607, 4.685, -8.812], [-7.581, 0.646, -8.131], [-4.557, 0.622, -8.115], [-1.572, 0.591, -8.092], [-10.616, 0.617, -8.042], [-9.124, 4.86, -7.43], [-3.041, 4.848, -7.422], [-6.079, 4.85, -7.428], [-12.146, 4.882, -7.388], [-6.075, 2.929, -7.164], [-3.029, 2.934, -7.141], [-9.121, 2.961, -7.06], [-12.159, 3.003, -6.917], [-1.509, 1.951, -6.806], [-4.552, 1.957, -6.811], [-7.6, 1.966, -6.805], [-10.645, 1.976, -6.777], [-1.539, 5.23, -6.252], [-10.612, 5.239, -6.247], [-7.593, 5.209, -6.263], [-4.569, 5.179, -6.264], [-10.63, 1.481, -5.007], [-7.589, 1.504, -5.029], [-4.558, 1.507, -5.032], [-1.529, 1.485, -5.022], [-1.519, 4.751, -4.484], [-10.634, 4.751, -4.484], [-7.596, 4.751, -4.484], [-4.557, 4.751, -4.484], [-12.153, 3.757, -4.196], [-9.115, 3.757, -4.196], [-6.076, 3.757, -4.196], [-3.038, 3.757, -4.196], [-12.153, 1.848, -3.866], [-9.115, 1.848, -3.866], [-6.076, 1.848, -3.866], [-3.038, 1.848, -3.866], [-1.519, 6.085, -3.178], [-10.634, 6.085, -3.178], [-7.596, 6.085, -3.178], [-4.557, 6.085, -3.178], [-10.634, 2.013, -2.462], [-7.596, 2.013, -2.462], [-4.557, 2.013, -2.462], [-1.519, 2.013, -2.462], [-10.634, 0.123, -1.775], [-7.596, 0.123, -1.775], [-4.557, 0.123, -1.775], [-1.519, 0.123, -1.775], [-12.153, 4.341, -1.445], [-9.115, 4.341, -1.445], [-6.076, 4.341, -1.445], [-3.038, 4.341, -1.445], [-10.634, 3.348, -1.156], [-7.596, 3.348, -1.156], [-4.557, 3.348, -1.156], [-1.519, 3.348, -1.156], [-12.153, 0.476, -0.616], [-9.115, 0.476, -0.616], [-6.076, 0.476, -0.616], [-3.038, 0.476, -0.616], [-10.634, 2.88, 0.616], [-7.596, 2.88, 0.616], [-4.557, 2.88, 0.616], [-1.519, 2.88, 0.616], [-12.153, 0.008, 1.156], [-9.115, 0.008, 1.156], [-6.076, 0.008, 1.156], [-3.038, 0.008, 1.156], [-12.153, 5.143, 1.445], [-9.115, 5.143, 1.445], [-6.076, 5.143, 1.445], [-3.038, 5.143, 1.445], [-12.153, 3.233, 1.775], [-9.115, 3.233, 1.775], [-6.076, 3.233, 1.775], [-3.038, 3.233, 1.775], [-12.153, 1.343, 2.462], [-9.115, 1.343, 2.462], [-6.076, 1.343, 2.462], [-3.038, 1.343, 2.462], [-10.634, 3.399, 3.178], [-7.596, 3.399, 3.178], [-4.557, 3.399, 3.178], [-1.519, 3.399, 3.178], [-10.634, 1.509, 3.866], [-7.596, 1.509, 3.866], [-4.557, 1.509, 3.866], [-1.519, 1.509, 3.866], [-12.153, 5.727, 4.196], [-9.115, 5.727, 4.196], [-6.076, 5.727, 4.196], [-3.038, 5.727, 4.196], [-10.634, 4.734, 4.484], [-7.596, 4.734, 4.484], [-4.557, 4.734, 4.484], [-1.519, 4.734, 4.484], [-12.154, 1.851, 5.027], [-9.119, 1.856, 5.026], [-6.076, 1.861, 5.016], [-3.035, 1.857, 5.029], [-10.64, 4.259, 6.254], [-7.604, 4.251, 6.252], [-4.549, 4.258, 6.253], [-1.522, 4.275, 6.257], [-12.161, 1.388, 6.801], [-9.116, 1.381, 6.798], [-6.072, 1.365, 6.783], [-3.044, 1.384, 6.806], [-4.554, 0.366, 7.042], [-7.598, 0.382, 7.047], [-1.525, 0.402, 7.122], [-10.64, 0.407, 7.124], [-6.078, 4.59, 7.412], [-9.113, 4.613, 7.419], [-12.158, 4.621, 7.412], [-3.044, 4.616, 7.423], [-6.074, 2.711, 8.062], [-3.025, 2.724, 8.111], [-12.166, 2.728, 8.096], [-9.131, 2.709, 8.112], [-10.632, 4.789, 8.8], [-1.543, 4.804, 8.819], [-7.598, 4.717, 8.831], [-4.551, 4.729, 8.829], [-4.577, 2.827, 9.486], [-10.643, 2.923, 9.477], [-1.528, 2.922, 9.499], [-7.59, 2.816, 9.485], [-4.56, 0.942, 9.687], [-7.554, 0.925, 9.736], [-1.582, 1.028, 9.938], [-10.635, 1.036, 9.954], [-7.568, 6.045, 10.191], [-4.601, 6.039, 10.188], [-10.609, 6.08, 10.189], [-1.544, 6.1, 10.205], [-12.153, 3.257, 10.646], [-9.104, 3.098, 10.776], [-6.09, 3.036, 10.704], [-3.082, 3.108, 10.794], [-10.188, 1.963, 12.253], [-3.996, 4.148, 12.259], [-2.261, 1.971, 12.31], [-5.93, 5.908, 12.336], [-6.217, 2.059, 12.367], [-8.22, 4.111, 12.262], [-12.173, 4.074, 12.366], [-1.832, 5.96, 12.545], [-10.079, 5.982, 12.518], [-3.916, 6.06, 14.038], [-12.32, 1.969, 13.961], [-7.925, 6.086, 13.921], [-8.263, 2.003, 14.018], [-4.22, 1.992, 14.022], [-10.189, 3.939, 14.095], [-6.1, 4.002, 14.101], [-2.065, 3.948, 14.108], [-12.012, 6.045, 14.174], [-4.082, 4.016, 15.778], [-2.203, 1.92, 15.78], [-1.92, 6.037, 15.787], [-8.127, 4.039, 15.75], [-6.268, 1.926, 15.756], [-5.952, 6.053, 15.754], [-12.189, 3.985, 15.798], [-10.316, 1.945, 15.79], [-9.912, 6.045, 15.744], [-4.25, 1.953, 17.456], [-3.926, 6.028, 17.491], [-2.057, 3.975, 17.48], [-8.287, 1.961, 17.458], [-7.949, 6.043, 17.492], [-6.111, 3.986, 17.466], [-12.348, 1.95, 17.478], [-11.997, 6.043, 17.463], [-10.143, 3.994, 17.46], [-4.08, 3.991, 19.205], [-2.23, 1.947, 19.198], [-1.875, 6.02, 19.176], [-8.134, 3.998, 19.205], [-6.276, 1.954, 19.192], [-5.937, 6.027, 19.198], [-12.164, 4.002, 19.202], [-10.32, 1.96, 19.189], [-9.985, 6.028, 19.18], [-4.258, 1.936, 20.91], [-3.898, 6.044, 20.909], [-2.048, 3.99, 20.899], [-8.31, 1.938, 20.91], [-7.958, 6.046, 20.923], [-6.106, 3.989, 20.903], [-12.355, 1.939, 20.904], [-12.001, 6.053, 20.916], [-10.15, 3.993, 20.923], [-4.073, 3.984, 22.605], [-2.222, 1.964, 22.611], [-1.867, 6.018, 22.611], [-8.103, 3.993, 22.629], [-6.31, 1.981, 22.613], [-5.922, 6.007, 22.61], [-12.2, 3.987, 22.615], [-10.338, 1.962, 22.618], [-9.976, 6.038, 22.622]]}}, {"contact_face": "(001)", "contact_strains_percent": [4.3, -6.1], "area_angstrom2": 55.9, "formula": "Ga48O72Pt30Zn33", "electron_barrier_eV": 1.17, "hole_barrier_eV": 3.01, "interface_energy_J_per_m2": 1.45, "k_mesh": [4, 4, 1], "largest_force_eV_per_angstrom": 0.116, "relaxation_settled": true, "thickest_mixed_layer_angstrom": 0.0, "contact_atoms": 63, "contact_atoms_over_3.6_angstrom_from_the_semiconductors": 43, "structure_from_the_learned_potential": {"lattice_angstrom": [[-1.519, 6.128, 0.0], [-9.115, 0.0, 0.0], [-3.544, -3.186, 38.759]], "species": ["Pt", "Pt", "Pt", "Pt", "Pt", "Pt", "Pt", "Zn", "Zn", "Zn", "Zn", "Zn", "Zn", "Pt", "O", "O", "O", "Ga", "O", "Ga", "Ga", "O", "Ga", "Ga", "Ga", "O", "O", "O", "O", "O", "O", "O", "Ga", "Ga", "Ga", "O", "O", "O", "Ga", "Ga", "Ga", "O", "O", "O", "O", "O", "O", "Ga", "Ga", "Ga", "O", "O", "O", "Ga", "Ga", "Ga", "O", "O", "O", "O", "O", "O", "Ga", "Ga", "Ga", "O", "O", "O", "Ga", "Ga", "Ga", "O", "O", "O", "O", "O", "O", "Ga", "Ga", "Ga", "O", "O", "O", "Ga", "Ga", "Ga", "O", "O", "O", "O", "O", "O", "Ga", "Ga", "Ga", "O", "O", "O", "Ga", "Ga", "Ga", "O", "O", "O", "O", "O", "O", "Ga", "Ga", "Ga", "O", "O", "O", "Ga", "Ga", "Ga", "O", "O", "O", "O", "O", "O", "O", "Ga", "Ga", "Ga", "O", "Ga", "Ga", "O", "Ga", "O", "O", "O", "Pt", "Zn", "Zn", "Zn", "Zn", "Zn", "Zn", "Pt", "Pt", "Pt", "Pt", "Pt", "Pt", "Pt", "Zn", "Zn", "Zn", "Zn", "Zn", "Zn", "Zn", "Pt", "Pt", "Pt", "Pt", "Pt", "Pt", "Pt", "Zn", "Zn", "Zn", "Zn", "Zn", "Zn", "Zn", "Pt", "Pt", "Pt", "Pt", "Pt", "Pt", "Pt", "Zn", "Zn", "Zn", "Zn", "Zn", "Zn", "Zn"], "cartesian_positions_angstrom": [[-8.376, 1.932, -14.281], [-7.776, 4.623, -14.29], [-1.539, 5.452, -14.226], [-2.783, 0.114, -14.05], [-5.525, 1.146, -14.062], [-2.142, 2.796, -14.098], [-4.605, 3.648, -13.064], [-8.912, 6.262, -12.51], [-6.856, 2.802, -12.49], [-0.946, 1.239, -12.417], [-6.245, 5.368, -12.381], [-3.693, 1.575, -12.104], [-2.631, 4.765, -12.05], [-9.328, 3.692, -12.176], [-4.521, 0.244, -10.736], [-1.412, 0.188, -10.765], [-7.573, 0.282, -10.635], [-4.642, 3.508, -10.413], [-6.16, 2.473, -10.043], [-7.825, 3.376, -10.126], [-1.462, 3.335, -10.1], [-3.086, 2.363, -10.1], [-6.073, 0.544, -9.499], [-3.017, 0.461, -9.469], [-9.072, 0.428, -9.444], [-9.176, 2.309, -9.422], [-7.605, 4.724, -8.846], [-4.56, 4.693, -8.952], [-1.538, 4.693, -8.799], [-4.559, 0.646, -8.153], [-1.581, 0.592, -8.094], [-7.564, 0.612, -8.05], [-6.095, 4.833, -7.463], [-3.036, 4.832, -7.411], [-9.104, 4.868, -7.368], [-6.085, 2.925, -7.184], [-3.029, 2.917, -7.197], [-9.119, 2.985, -6.944], [-4.56, 1.966, -6.811], [-1.512, 1.948, -6.79], [-7.603, 1.966, -6.772], [-1.537, 5.236, -6.256], [-7.564, 5.221, -6.263], [-4.576, 5.154, -6.301], [-7.586, 1.469, -5.018], [-4.555, 1.498, -5.048], [-1.532, 1.465, -5.029], [-1.519, 4.751, -4.484], [-7.596, 4.751, -4.484], [-4.557, 4.751, -4.484], [-9.115, 3.757, -4.196], [-6.076, 3.757, -4.196], [-3.038, 3.757, -4.196], [-9.115, 1.848, -3.866], [-6.076, 1.848, -3.866], [-3.038, 1.848, -3.866], [-1.519, 6.085, -3.178], [-7.596, 6.085, -3.178], [-4.557, 6.085, -3.178], [-7.596, 2.013, -2.462], [-4.557, 2.013, -2.462], [-1.519, 2.013, -2.462], [-7.596, 0.123, -1.775], [-4.557, 0.123, -1.775], [-1.519, 0.123, -1.775], [-9.115, 4.341, -1.445], [-6.076, 4.341, -1.445], [-3.038, 4.341, -1.445], [-7.596, 3.348, -1.156], [-4.557, 3.348, -1.156], [-1.519, 3.348, -1.156], [-9.115, 0.476, -0.616], [-6.076, 0.476, -0.616], [-3.038, 0.476, -0.616], [-7.596, 2.88, 0.616], [-4.557, 2.88, 0.616], [-1.519, 2.88, 0.616], [-9.115, 0.008, 1.156], [-6.076, 0.008, 1.156], [-3.038, 0.008, 1.156], [-9.115, 5.143, 1.445], [-6.076, 5.143, 1.445], [-3.038, 5.143, 1.445], [-9.115, 3.233, 1.775], [-6.076, 3.233, 1.775], [-3.038, 3.233, 1.775], [-9.115, 1.343, 2.462], [-6.076, 1.343, 2.462], [-3.038, 1.343, 2.462], [-7.596, 3.399, 3.178], [-4.557, 3.399, 3.178], [-1.519, 3.399, 3.178], [-7.596, 1.509, 3.866], [-4.557, 1.509, 3.866], [-1.519, 1.509, 3.866], [-9.115, 5.727, 4.196], [-6.076, 5.727, 4.196], [-3.038, 5.727, 4.196], [-7.596, 4.734, 4.484], [-4.557, 4.734, 4.484], [-1.519, 4.734, 4.484], [-9.102, 1.893, 5.029], [-6.079, 1.86, 5.048], [-3.048, 1.889, 5.018], [-7.578, 4.331, 6.3], [-4.589, 4.265, 6.263], [-1.501, 4.249, 6.256], [-3.029, 1.392, 6.772], [-9.12, 1.408, 6.79], [-6.072, 1.39, 6.811], [-1.514, 0.371, 6.941], [-7.603, 0.438, 7.196], [-4.547, 0.432, 7.184], [-3.05, 4.617, 7.368], [-9.117, 4.651, 7.411], [-6.059, 4.651, 7.462], [-3.069, 2.746, 8.05], [-9.053, 2.763, 8.092], [-6.074, 2.712, 8.152], [-1.501, 4.792, 8.799], [-7.593, 4.792, 8.951], [-4.55, 4.76, 8.845], [-1.458, 1.047, 9.417], [-1.563, 2.928, 9.444], [-7.619, 2.896, 9.468], [-4.563, 2.813, 9.5], [-7.546, 0.994, 10.1], [-0.055, 0.024, 10.096], [-4.328, 6.11, 10.122], [-4.472, 0.883, 10.044], [-7.509, 5.977, 10.407], [-3.062, 3.076, 10.632], [-9.221, 3.165, 10.762], [-6.114, 3.116, 10.734], [-2.818, 5.792, 12.17], [-9.522, 4.718, 12.043], [-6.938, 1.777, 12.1], [-5.898, 4.111, 12.385], [-9.675, 2.115, 12.42], [-3.774, 0.546, 12.492], [-3.228, 3.214, 12.508], [-7.547, 5.829, 13.058], [-8.484, 0.553, 14.098], [-5.098, 2.205, 14.058], [-7.838, 3.234, 14.051], [-1.485, 4.024, 14.222], [-4.365, 4.854, 14.289], [-2.25, 1.416, 14.28], [-4.065, 0.486, 15.824], [-6.787, 1.405, 15.85], [-9.507, 2.284, 15.886], [-3.32, 3.127, 15.899], [-6.16, 4.0, 15.871], [-8.828, 4.962, 15.813], [-2.576, 5.794, 15.894], [-5.033, 2.255, 17.625], [-7.838, 3.157, 17.654], [-1.537, 4.026, 17.595], [-4.386, 4.896, 17.574], [-7.189, 5.772, 17.622], [-8.474, 0.522, 17.651], [-2.217, 1.396, 17.582], [-3.903, 0.524, 19.397], [-6.744, 1.401, 19.389], [-9.62, 2.262, 19.367], [-3.286, 3.147, 19.381], [-6.065, 4.031, 19.392], [-8.94, 4.891, 19.369], [-2.668, 5.77, 19.363], [-5.034, 2.266, 21.163], [-7.846, 3.133, 21.102], [-1.535, 4.035, 21.13], [-4.354, 4.895, 21.175], [-7.211, 5.769, 21.107], [-8.495, 0.519, 21.135], [-2.183, 1.394, 21.182], [-3.995, 0.499, 22.866], [-6.86, 1.332, 22.95], [-9.524, 2.294, 22.891], [-3.248, 3.167, 22.86], [-6.18, 4.009, 22.875], [-8.898, 4.888, 22.909], [-2.507, 5.807, 22.936]]}, "structure_relaxed_in_r2scan": {"lattice_angstrom": [[-1.519, 6.128, 0.0], [-9.115, 0.0, 0.0], [-3.529, -3.191, 38.77]], "species": ["Pt", "Pt", "Pt", "Pt", "Pt", "Pt", "Pt", "Zn", "Zn", "Zn", "Zn", "Zn", "Zn", "Pt", "O", "O", "O", "Ga", "O", "Ga", "Ga", "O", "Ga", "Ga", "Ga", "O", "O", "O", "O", "O", "O", "O", "Ga", "Ga", "Ga", "O", "O", "O", "Ga", "Ga", "Ga", "O", "O", "O", "O", "O", "O", "Ga", "Ga", "Ga", "O", "O", "O", "Ga", "Ga", "Ga", "O", "O", "O", "O", "O", "O", "Ga", "Ga", "Ga", "O", "O", "O", "Ga", "Ga", "Ga", "O", "O", "O", "O", "O", "O", "Ga", "Ga", "Ga", "O", "O", "O", "Ga", "Ga", "Ga", "O", "O", "O", "O", "O", "O", "Ga", "Ga", "Ga", "O", "O", "O", "Ga", "Ga", "Ga", "O", "O", "O", "O", "O", "O", "Ga", "Ga", "Ga", "O", "O", "O", "Ga", "Ga", "Ga", "O", "O", "O", "O", "O", "O", "O", "Ga", "Ga", "Ga", "O", "Ga", "Ga", "O", "Ga", "O", "O", "O", "Pt", "Zn", "Zn", "Zn", "Zn", "Zn", "Zn", "Pt", "Pt", "Pt", "Pt", "Pt", "Pt", "Pt", "Zn", "Zn", "Zn", "Zn", "Zn", "Zn", "Zn", "Pt", "Pt", "Pt", "Pt", "Pt", "Pt", "Pt", "Zn", "Zn", "Zn", "Zn", "Zn", "Zn", "Zn", "Pt", "Pt", "Pt", "Pt", "Pt", "Pt", "Pt", "Zn", "Zn", "Zn", "Zn", "Zn", "Zn", "Zn"], "cartesian_positions_angstrom": [[-8.407, 1.928, -14.288], [-7.785, 4.616, -14.276], [-1.552, 5.459, -14.233], [-2.788, 0.128, -14.051], [-5.533, 1.134, -14.047], [-2.14, 2.809, -14.105], [-4.583, 3.656, -13.012], [-8.926, 6.235, -12.5], [-6.854, 2.802, -12.528], [-0.984, 1.227, -12.43], [-6.257, 5.361, -12.377], [-3.69, 1.561, -12.109], [-2.591, 4.767, -12.035], [-9.325, 3.654, -12.198], [-4.525, 0.242, -10.717], [-1.408, 0.193, -10.737], [-7.572, 0.32, -10.622], [-4.64, 3.506, -10.416], [-6.15, 2.483, -9.979], [-7.822, 3.373, -10.137], [-1.458, 3.335, -10.112], [-3.083, 2.349, -10.08], [-6.068, 0.559, -9.502], [-3.01, 0.46, -9.472], [-9.065, 0.438, -9.445], [-9.178, 2.316, -9.406], [-7.609, 4.731, -8.835], [-4.557, 4.696, -8.924], [-1.531, 4.698, -8.78], [-4.558, 0.647, -8.134], [-1.58, 0.6, -8.077], [-7.564, 0.622, -8.037], [-6.091, 4.845, -7.472], [-3.039, 4.844, -7.42], [-9.103, 4.88, -7.38], [-6.082, 2.943, -7.136], [-3.03, 2.931, -7.161], [-9.118, 2.998, -6.925], [-4.559, 1.971, -6.812], [-1.509, 1.958, -6.795], [-7.603, 1.978, -6.775], [-1.537, 5.238, -6.244], [-7.565, 5.221, -6.253], [-4.573, 5.16, -6.285], [-7.588, 1.486, -5.008], [-4.554, 1.51, -5.036], [-1.53, 1.485, -5.019], [-1.519, 4.751, -4.484], [-7.596, 4.751, -4.484], [-4.557, 4.751, -4.484], [-9.115, 3.757, -4.196], [-6.076, 3.757, -4.196], [-3.038, 3.757, -4.196], [-9.115, 1.848, -3.866], [-6.076, 1.848, -3.866], [-3.038, 1.848, -3.866], [-1.519, 6.085, -3.178], [-7.596, 6.085, -3.178], [-4.557, 6.085, -3.178], [-7.596, 2.013, -2.462], [-4.557, 2.013, -2.462], [-1.519, 2.013, -2.462], [-7.596, 0.123, -1.775], [-4.557, 0.123, -1.775], [-1.519, 0.123, -1.775], [-9.115, 4.341, -1.445], [-6.076, 4.341, -1.445], [-3.038, 4.341, -1.445], [-7.596, 3.348, -1.156], [-4.557, 3.348, -1.156], [-1.519, 3.348, -1.156], [-9.115, 0.476, -0.616], [-6.076, 0.476, -0.616], [-3.038, 0.476, -0.616], [-7.596, 2.88, 0.616], [-4.557, 2.88, 0.616], [-1.519, 2.88, 0.616], [-9.115, 0.008, 1.156], [-6.076, 0.008, 1.156], [-3.038, 0.008, 1.156], [-9.115, 5.143, 1.445], [-6.076, 5.143, 1.445], [-3.038, 5.143, 1.445], [-9.115, 3.233, 1.775], [-6.076, 3.233, 1.775], [-3.038, 3.233, 1.775], [-9.115, 1.343, 2.462], [-6.076, 1.343, 2.462], [-3.038, 1.343, 2.462], [-7.596, 3.399, 3.178], [-4.557, 3.399, 3.178], [-1.519, 3.399, 3.178], [-7.596, 1.509, 3.866], [-4.557, 1.509, 3.866], [-1.519, 1.509, 3.866], [-9.115, 5.727, 4.196], [-6.076, 5.727, 4.196], [-3.038, 5.727, 4.196], [-7.596, 4.734, 4.484], [-4.557, 4.734, 4.484], [-1.519, 4.734, 4.484], [-9.104, 1.871, 5.019], [-6.08, 1.846, 5.035], [-3.046, 1.87, 5.008], [-7.579, 4.323, 6.285], [-4.587, 4.263, 6.252], [-1.501, 4.246, 6.244], [-3.03, 1.377, 6.774], [-9.125, 1.396, 6.795], [-6.074, 1.384, 6.812], [-1.515, 0.357, 6.923], [-7.604, 0.424, 7.161], [-4.552, 0.412, 7.136], [-3.05, 4.603, 7.38], [-9.114, 4.639, 7.42], [-6.061, 4.638, 7.472], [-3.069, 2.733, 8.036], [-9.053, 2.755, 8.077], [-6.076, 2.708, 8.133], [-1.506, 4.785, 8.781], [-7.594, 4.786, 8.924], [-4.543, 4.752, 8.835], [-1.455, 1.039, 9.408], [-1.568, 2.917, 9.445], [-7.624, 2.894, 9.471], [-4.564, 2.796, 9.501], [-7.549, 1.005, 10.08], [-0.06, 0.02, 10.112], [-4.33, 6.11, 10.137], [-4.482, 0.872, 9.979], [-7.512, 5.977, 10.416], [-3.061, 3.035, 10.622], [-9.225, 3.161, 10.737], [-6.108, 3.112, 10.716], [-2.827, 5.828, 12.198], [-9.561, 4.715, 12.035], [-6.943, 1.793, 12.109], [-5.895, 4.121, 12.376], [-9.649, 2.128, 12.43], [-3.779, 0.551, 12.528], [-3.226, 3.247, 12.5], [-7.569, 5.826, 13.012], [-8.493, 0.545, 14.104], [-5.1, 2.221, 14.047], [-7.844, 3.226, 14.05], [-1.485, 4.023, 14.232], [-4.367, 4.866, 14.276], [-2.226, 1.426, 14.288], [-4.076, 0.48, 15.818], [-6.77, 1.4, 15.846], [-9.504, 2.284, 15.906], [-3.335, 3.131, 15.898], [-6.167, 4.002, 15.876], [-8.813, 4.972, 15.823], [-2.582, 5.796, 15.9], [-5.019, 2.251, 17.626], [-7.837, 3.155, 17.653], [-1.547, 4.029, 17.575], [-4.394, 4.898, 17.568], [-7.184, 5.773, 17.657], [-8.468, 0.523, 17.668], [-2.225, 1.397, 17.568], [-3.886, 0.531, 19.417], [-6.736, 1.42, 19.397], [-9.635, 2.267, 19.367], [-3.284, 3.146, 19.384], [-6.047, 4.024, 19.402], [-8.946, 4.871, 19.372], [-2.681, 5.76, 19.352], [-5.02, 2.262, 21.194], [-7.845, 3.136, 21.116], [-1.548, 4.04, 21.143], [-4.342, 4.894, 21.201], [-7.214, 5.768, 21.102], [-8.497, 0.518, 21.112], [-2.172, 1.394, 21.201], [-3.984, 0.495, 22.869], [-6.868, 1.32, 22.946], [-9.515, 2.29, 22.894], [-3.232, 3.16, 22.872], [-6.178, 4.007, 22.864], [-8.912, 4.892, 22.924], [-2.491, 5.811, 22.951]]}}], "notes_on_the_results": {"notes": ["the search could add or remove atoms at the chemical potentials given, as if from a reservoir, and the interface energy includes what that gained; had the two crystals been their only source, with pure elements left over, the same cells would give 1.99 J/m², or less if those elements reacted in turn", "the valence edge is the highest level on the k-mesh, without spin–orbit coupling, so the gap and the hole barrier may be a little over this method's converged values"]}, "run_times": ["structure search with the learned potential PET-MAD, 5 runs (183 to 241 atoms): 708 to 1,057 s each on 16 vCPUs (AMD EPYC).", "r²SCAN relaxation, 3 runs (183 to 241 atoms): 461 to 782 s each on 16 vCPUs (Intel Xeon).", "r²SCAN single point (241 atoms): 2,953 s on 16 vCPUs (Intel Xeon).", "r²SCAN single point, 2 runs (183 to 241 atoms): 317 to 331 s each on 16 vCPUs (Intel Xeon)."]}